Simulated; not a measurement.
{"formula": "CaPtAl9", "space_group": "P6_3/mmc", "property": "optical response and colour of a metal", "method": {"name": "r²SCAN", "program": "dft", "known_error": "In our tests on 21 metals, its reflectance near 633 nm missed the measured one by 4 percentage points in the median, but by 19 to 28 in copper, TiN and AuAl₂, and in an earlier test by 38 in VN."}, "notes": ["The spectrum is that of independent particles, without local fields or spin–orbit coupling. The free electrons' damping isn't calculated, but taken as 0.1 eV. The transitions between bands are smeared by 0.1 eV, and their lifetimes, which would smooth peaks and dips, are left out.", "A reflectance is a flat surface's at normal incidence, and the colour is that of its mirror reflection in daylight. They and ε are means over polarisations. The film is free-standing and has that mean ε, and the sunlight is AM1.5G. The sphere is far smaller than the wavelength, and a value for a range is a mean over photon energy.", "The lowest plasmon is taken as the first energy at which ε₁ rises through zero with an ε₂ under 2, or under 5 if that zero is sharp. The strongest peak of energy loss can lie far higher. Over 8 eV ε₁ often grazes zero, so the plasmon can be many eV wide, and another zero could have counted. Its energy hasn't been tested against measurement."], "structure": {"cell": {"a": 7.586, "c": 8.123}, "sites": [["Ca", "2b", 0, 0, 0.25], ["Pt", "2c", "1/3", "2/3", 0.25], ["Al", "6h", 0.5284, 0.0568, 0.25], ["Al", "12k", 0.2067, 0.4134, 0.0094]], "relaxed_in": "r²SCAN", "starting_structure": "a guess, made by putting other elements into another crystal's structure, and relaxing or resizing it with learned potentials"}, "values": {"unscreened_plasma_energy_of_free_electrons_eV": 4.34, "least_unscreened_plasma_energy_over_polarisations_eV": 4.22, "polarisation_of_plasmon_and_onset": "none, as they are those of the mean ε", "lowest_plasmon_eV": 15.38, "interband_onset_eV": null, "reflectance_percent": {"450 nm": 70, "550 nm": 67, "633 nm": 67, "650 nm": 67}, "permittivity_at_633_nm": {"ε1": -11, "ε2": 37}, "interband_ε2": {"0.5 eV": 61, "0.75 eV": 65, "1 eV": 57, "1.25 eV": 54, "1.5 eV": 42, "2 eV": 35, "3 eV": 20, "5 eV": 4.0}, "plasmonic_quality_−ε1/ε2_at_633_nm": 0.3, "colour_CIELAB": {"L*": 86, "a*": 0, "b*": -2, "C*": 2}, "sunlight_absorbed_by_an_opaque_piece_percent": 32, "daylight_through_a_10_nm_film_percent": 12, "width_of_hyperbolic_range_eV": 0.0, "absorption_of_a_small_sphere_in_water_um2_per_um3": {"400 to 700 nm": 8.4, "700 to 1350 nm": 3.1}, "mean_interband_ε2_from_800_to_2500_nm": 56}, "ground_state": {"method": "r²SCAN", "program": "dft", "energy_above_hull_meV_per_atom": 49, "magnetic_order": "none"}, "notes_on_the_results": {"notes": ["The free electrons' plasma energy is 4.34 eV (4.4 across c and 4.2 along c). The mean ε₁ first rises through zero at 0.66 eV, but with an ε₂ of 73 that is too damped to count as a plasmon. The lowest zero that is sharp, or has little loss, is the plasmon at 15.38 eV.", "The mean ε₂ of the transitions between bands is already over 1 at 0.3 eV, the lowest energy that is looked at, so no onset is given. A clear window, in which it stays under 1 just above the plasmon, is looked for only where the plasmon lies under 5 eV.", "At 633 nm, by axis, ε is −17 + 42i across c and 1.8 + 27i along c. Depending on the polarisation, it reflects 72% across c and 58% along c, a contrast of 15 points by the unrounded values.", "The absorption of a small sphere of it in water has no strong, clear peak between 0.5 and 5 eV, but rises to 82 μm² per μm³ by 5 eV. The sphere's plasmon needs ε₁ near −3.5 and a small ε₂.", "From 1.26 eV to 2.68 eV, ε₁ is negative for one polarisation and positive for another, and that is the widest of several such stretches. But to count as hyperbolic it has to be larger in size than ε₂ in both, and no such range is 0.05 eV wide. Within that stretch it comes nearest at 2.20 eV, where ε is −17 + 33i across c and 5.0 + 27i along c."]}, "run_times": {"this_property": ["r²SCAN single point with independent-particle optics (22 atoms, 6×6×6 k-mesh, 196 bands, k·p interpolation between the k-points): 2.7 min on 4 vCPUs (AMD EPYC)."]}}